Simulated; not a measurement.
{"formula": "Ti4Mn3Cu", "space_group": "Pmmm", "property": "magnetocrystalline anisotropy and orbital moments", "method": {"name": "r²SCAN with spin–orbit coupling, in the projected form, by second variation, summed by tetrahedra", "program": "dft", "known_error": "On 20 ferromagnetic metals in our tests, given their measured structures and orders, it had the measured easy direction for 16 and the anisotropy constant within a factor of two for 10, but another order can reverse its sign. r²SCAN has no unique form for spins that can tilt. On 60 random magnets with small cells, in the DFT code but with smearing, older PAW data and coarser k-meshes, the spin–orbit part in its multicollinear form, which we trust less, differed from the projected form's by a median of 21%, and had the other sign for 6. In the projected form, second variation came within 10% of self-consistent runs for 56 of the 58 of those that had both."}, "notes": ["The anisotropy field is 2K/M, the magnetic hardness is √(K/μ₀M²), and the bound on the energy product is for a coercivity as large as that field.", "The anisotropy is for 0 K, and includes the dipolar energy. We haven't tested the orbital moments against measurements.", "An element's sites are numbered as they come in the structure.", "The remaining notes are on the crystal's structure and ground state.", "r²SCAN can give a metal moments that are too large, or that the real one lacks, and can choose the wrong order."], "values": {"anisotropy_constant_MJ_per_m3": 0.085, "anisotropy_energy_meV_per_magnetic_atom": 0.02, "easy_axis": "b", "hard_axis": "c", "direction_is_clear_of_the_k_point_error": true, "anisotropy_field_T": 0.66, "magnetic_hardness_parameter": 1.02, "bound_on_the_energy_product_kJ_per_m3": 20, "spin_magnetisation_T": 0.32, "orbital_moments_μB": {"spins along b": {"Ti1": -0.014, "Ti2": -0.01, "Ti3": -0.008, "Mn1": 0.007, "Mn2": 0.008, "Cu": -0.001}, "spins along a": {"Ti1": -0.012, "Ti2": -0.008, "Ti3": -0.009, "Mn1": 0.009, "Mn2": 0.009, "Cu": -0.002}}}, "structure": {"cell": {"a": 3.038, "b": 4.372, "c": 8.729}, "sites": [["Ti", "1a", 0, 0, 0], ["Ti", "1c", 0, 0, 0.5], ["Ti", "2r", 0, 0.5, 0.2523], ["Mn", "1f", 0.5, 0.5, 0], ["Mn", "2s", 0.5, 0, 0.243], ["Cu", "1h", 0.5, 0.5, 0.5]], "relaxed_in": "r²SCAN", "starting_structure": "a calculated one from the Alexandria database"}, "ground_state": {"method": "r²SCAN", "program": "dft", "energy_above_hull_meV_per_atom": 27, "magnetic_order": "ferrimagnetic"}, "notes_on_the_results": {"notes": ["Spin–orbit coupling is added to the collinear state by second variation. In r²SCAN the spin moments within atomic spheres are Ti1 −1.00, Ti2 −0.83, Ti3 −0.89, Mn1 2.83, Mn2 2.71, Cu −0.05 μB. The magnetic atoms are taken to be those of Mn1 and Mn2.", "The easiest direction is b. Spins along a cost 0.0204 meV per magnetic atom more, and along c, the hardest, 0.0238. The barrier between the first two is K = 0.085 MJ/m³, to within about 0.014 from the k-points and how they are summed.", "In meV per magnetic atom, the energy along a less that along b is made of +0.0267 from spin–orbit coupling in second variation with smearing, +0.0067 from removing the smearing and −0.0129 from the dipolar fields between the atoms (without a sample's shape). Half the change in each element's spin–orbit energy is Ti +0.0068, Mn +0.0141, Cu +0.0051. That splits what two elements cause together equally between them, and would add up to the first part if second order were exact.", "Orbital moments are means over a site's atoms, projected on orthogonalised (Löwdin) atomic orbitals, in second variation, and positive where parallel to the atom's spin.", "The dipolar part is summed over the spin density of the run without spin–orbit coupling. It leaves out each atom's field on itself, taking an atom to be all the points that lie nearest to it. With touching spheres as the atoms, it would be −0.0125 meV per magnetic atom, in place of −0.0129.", "In its projected form, r²SCAN sees the spin density only along the direction that is being tested, so a tilt of the spins away from that direction has no exchange field.", "The finest k-mesh has 3,920 points. The directions' energies are summed on it by tetrahedra, which have no smearing but converge more slowly with the k-mesh. The density, the spin and orbital moments and the elements' shares have a Gaussian smearing of 0.1 eV. The PAW data and the cutoff, of 528 eV, are the defaults of the DFT code.", "The remaining notes are on the crystal's structure and ground state.", "Another structure of this formula, one built by analogy with a form of Ti₄Re₃Cu, in space group P4/mmm, lies 18 meV per atom below the crystal."]}, "run_times": {"this_property": ["r²SCAN single point (8 atoms, 490 k-points, spin-polarised): 20 s on 4 vCPUs (Intel Xeon).", "NumPy and SciPy, dipolar sum over the spin density: 2 s on 4 vCPUs (Intel Xeon).", "r²SCAN single point with force-theorem magnetic anisotropy, continued from the converged state (8 atoms, 490 k-points, 3,920-point k-mesh for the non-self-consistent bands, spin-polarised): 3.4 min on 4 vCPUs (Intel Xeon).", "Together these used 15 vCPU-minutes."]}}